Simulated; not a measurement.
{"formula": "TiSnO3", "space_group": "P2_1/m", "property": "point defect", "of": {"defect": "interstitial H"}, "method": {"name": "DD-RSH-CAM supercell at one k-point, with the atoms held where r²SCAN+rVV10 left them after a search in PBEsol, and corrected for its size", "program": "VASP 6.6.1, with our DFT code for the band gap and the permittivities, and pydefect 0.10.1 for the correction"}, "notes": ["Charges from +1 to −3 were calculated, in a supercell of 60 atoms whose images lie 9.6 Å apart. There, at one mean-value k-point, away from Γ, VASP relaxed 18 defect structures with PBEsol, and then, with r²SCAN+rVV10, the best at each charge that the defect held. A relaxation stops, often at its first step in the second functional, once it is predicted to gain under 4 meV more in the first or 8 meV in the second, and that gain is counted. One that runs out of steps may have up to 50 meV left. The size correction (after Kumagai and Oba) uses a static permittivity of 11 to 38 by axis.", "Only its likeliest places were calculated, so a lower one may have been missed. Only the nearest neighbours are listed, so longer bonds may be left out.", "The remaining notes are on the crystal's structure and ground state.", "The gap in r²SCAN+rVV10 is typically 20 to 30% too narrow, by our tests."], "caution": "Some of these results are doubtful; see the notes after them.", "values": {"host_band_gap_eV": 3.71, "stable_charges": null, "transition_levels": [{"charges": "+1/0", "above_valence_band_eV": 2.09, "below_conduction_band_eV": 1.62}]}, "structure": {"cell": {"a": 6.151, "b": 3.658, "c": 6.702, "beta": 111.4}, "sites": [["Ti", "2e", 0.0178, 0.25, 0.1936], ["Sn", "2e", 0.4196, 0.25, 0.7225], ["O", "2e", 0.0532, 0.25, 0.902], ["O", "2e", 0.3091, 0.25, 0.3865], ["O", "2e", 0.8059, 0.25, 0.3269]], "relaxed_in": "r²SCAN+rVV10", "starting_structure": "a calculated one from the Alexandria database"}, "ground_state": {"method": "r²SCAN+rVV10", "program": "our DFT code", "energy_above_hull_meV_per_atom": 68, "magnetic_order": "none"}, "notes_on_the_results": {"notes": ["VASP then ran DD-RSH-CAM on six of the defect's structures and on the perfect cell, with the atoms held. Those are the states that were stable in r²SCAN or might become so, and the hybrid hasn't tested any other charge. The valence-band top is the perfect cell's highest level, moved by r²SCAN's step from its k-point to the true top, and the gap of 3.7 eV is DD-RSH-CAM's by our DFT code. These values leave out spin–orbit coupling, which hardly changes the ground state's gap. DD-RSH-CAM's share of exact exchange falls from 100% at short range to 18% at long range, which is the inverse of the crystal's electronic permittivity, and is half way between at 0.4 Å. Where a band edge is made of d levels whose shell isn't full, DD-RSH-CAM's gap can be far too wide: by 1 to 3 eV in the monoxides from MnO to NiO (Liu et al., 2020, J. Phys.: Condens. Matter 32, 015502). In our tests it is 0.7 eV too wide in TiO₂, whose shell is empty, and in LiCoO₂, whose cobalt has no moment, it is 6.5 eV where HSE06 gives 4.2.", "The study in r²SCAN has these doubts. A charge more negative than −1 would be unusual for this defect, and isn't counted. Its last electrons may be trapped on the host's atoms beside it. By this method an electron also traps itself in the perfect crystal, by 0.47 eV, so no more than the rest of its depth binds it to the defect. Whether a charge more negative than −1 is stable isn't known, since that turns on an energy that this method can't give. The hybrid ran only on its structures, so a level beside a charge of −2 isn't settled here either.", "At a charge of −1 it was run only without spin, between two states that have spin. So a lower state there may have been missed, and the level that skips it isn't settled.", "As the Fermi level rises through the gap, the defect's charge seems to go from +1 to 0, then −2, then −3. (+1/0) lies 2.09 eV above the valence-band top and 1.62 eV below the conduction-band bottom. (0/−2) isn't settled, and came out 3.22 eV above the valence-band top and 0.49 eV below the conduction-band bottom. It takes more than one electron at once (negative U), and there the charge −1 lies 0.21 eV higher. (−2/−3) isn't settled, and came out 3.24 eV above the valence-band top and 0.48 eV below the conduction-band bottom.", "Counting from the valence-band top, the study from r²SCAN+rVV10's energies, in HSE06's gap of 3.1 eV, has (+1/0) at 2.16 eV; (0/−1) at 2.19 eV; (−1/−2) at 2.46 eV; (−2/−3) at 2.60 eV. That puts (+1/0) 0.93 eV, (0/−1) 0.89 eV, (−1/−2) 0.62 eV and (−2/−3) 0.49 eV below HSE06's conduction-band bottom. That study's energy at a charge of 0 isn't plain r²SCAN's, whose self-interaction tends to spread a carrier. The trapped electron's energy is taken from its orbital, as calculated in the same structure without that carrier. Not all of that study's levels are settled.", "At a charge of +1, it has 1 O at 0.98 Å. At a charge of 0, with one unpaired electron and 93% of the atoms' spin on one Ti, it has 1 O at 0.97 Å. At a charge of −2, with one unpaired electron and 83% of the atoms' spin on three Ti, it has 2 Ti at 1.85 to 2.12 Å, 1 O at 2.15 Å and 1 Sn at 2.18 Å. At a charge of −3, it has 2 Ti at 1.77 Å, and one O atom has moved 0.8 Å away from it.", "At a charge of 0, DD-RSH-CAM leaves a force of 1.1 eV/Å, net of any in the perfect cell, on an atom, so that state might gain up to some tenths of an eV by relaxing. With self-interaction taken out, the study in r²SCAN traps an electron 0.93 eV from the conduction-band bottom, at a charge of 0. Methods can differ by half an eV or more on such a carrier, even on one structure.", "The remaining notes are on the crystal's structure and ground state.", "Another structure of this formula, one from the Materials Project in space group R-3, lies 41 meV per atom below the crystal."], "on_the_method": {"known_error": "This sort of defect wasn't checked systematically, but donors' levels deeper than 0.1 eV were 0.4 eV from measured ones on average, and anion vacancies' 0.2 eV."}}, "run_times": {"this_property": ["Our DFT code, r²SCAN DFPT permittivity and Born charges with their ground state (10 atoms, 96 k-points, further k-points of its own for the field's response): 15 s on 16 vCPUs (AMD EPYC).", "Our DFT code, RPA@r²SCAN dielectric matrix at one q-point with its ground state (10 atoms, 9 k-points, 1,260 empty bands, 150 eV screening cutoff): 14 s on 16 vCPUs (AMD EPYC).", "Our DFT code, DD-RSH-CAM single point (10 atoms, 80 k-points): 41 s on 16 vCPUs (Intel Xeon).", "Our DFT code, DD-RSH-CAM's screened stand-in single point with band energies (10 atoms, 80 k-points, bands at 5 k-points): 87 s on 16 vCPUs (Intel Xeon).", "Our DFT code, r²SCAN single point, 2 runs (10 atoms): 5 s (80 k-points) and 7 s (270 k-points) on 4 vCPUs (AMD EPYC).", "Our DFT code, r²SCAN single point with band energies, 2 runs (10 atoms, 80 k-points): 5 s (bands at 19 k-points) and 9 s (bands at 138 k-points) on 4 vCPUs (AMD EPYC).", "Our DFT code, HSE06 single point with band energies (10 atoms, 80 k-points, bands at 5 k-points): 61 s on 16 vCPUs (AMD EPYC).", "Our DFT code, r²SCAN single point with band energies (10 atoms, 128 k-points, bands at 4 k-points): 8 s on 4 vCPUs (AMD EPYC).", "Our DFT code, r²SCAN DFPT Γ-point phonons, permittivity and Born charges with their ground state (10 atoms, 96 k-points, further k-points of its own for the field's response): 33 s on 16 vCPUs (Intel Xeon).", "pydefect, finite-size charge corrections, 30 runs: 2 to 3 s each on 4 vCPUs, summing to 68 s.", "Its runs, timed or not, include those on the perfect crystal, and the semilocal search for the defect's structures."]}}